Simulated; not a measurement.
{"formula": "Rb2PbCoF6", "space_group": "C2/m", "property": "relaxed structure and formation energy", "method": {"name": "r²SCAN+U (U = 2.3 eV on Co)", "program": "dft", "known_error": "On oxides and halides with a U in our tests, it missed measured formation enthalpies by 0.03 eV per atom and volumes by 1% on average. Its competing phases and elements may have used any of our builds. Put on one zero, their energies agreed within 0.13 meV per atom in nine of ten, but about one magnetic run in fifty ended in another state."}, "notes": ["A learned potential took the relaxation's first steps, and DFT finished it. No distortion of lower symmetry was looked for, except any that an order of spins or orbitals brings, so the crystal may be unstable against one.", "The values with spin–orbit coupling rest on a further run, with no atom moved and the spins started along c. All the others leave it out. In our tests on four compounds of Pb, formation energies lay 0.12 eV per atom below measured enthalpies on average without the coupling, and 0.03 below with it.", "The hull is built from a list of measured and predicted phases of these elements, in the same method. Most of those were relaxed by a learned potential and then loosely by DFT, which in a few left the potential's cell as it was.", "The energies of the metals with a U, and of O₂, F₂ and Cl₂, each have a shift that is fitted to measured formation enthalpies.", "In our tests on fluorides of Cr and Co, the method favoured the metal's higher valence by about 0.2 eV per metal atom, which bears on the energy above the hull.", "A label such as F1 counts that element's sites, in the structure's order.", "The formation energy is relative to bcc Rb, fcc Pb, Co's fitted energy and F₂'s fitted energy.", "Our list of phases has no other structure of this formula, so none was compared.", "Its gap is called direct or indirect in the zone of the magnetic cell, which is twice as large as the crystal's primitive cell and folds its bands.", "In our tests on five chlorides and bromides, the gap in r²SCAN with a U was up to 1.5 eV too narrow. We have tested no fluoride, whose gap may be several eV too narrow.", "With spin–orbit coupling a gap in r²SCAN+U is usually too narrow, so it needn't be nearer the real one than the gap without.", "r²SCAN+U can choose the wrong magnetic order, or give one to a crystal that really has none.", "With a U, an order of the d orbitals can distort a crystal far more than it really does."], "caution": "Some of these results are doubtful; see the notes after them.", "values": {"formation_energy_eV_per_atom": -2.677, "energy_above_hull_meV_per_atom": 25, "band_gap_eV": 3.92, "gap_is_direct": false, "least_direct_gap_eV": 3.97, "density_g_per_cm3": 5.26, "volume_Å3_per_atom": 17.4, "magnetic_order": "antiferromagnetic", "kind_of_order_is_decided_in_this_method": true, "net_moment_μB_per_formula_unit": 0.0, "formation_energy_with_spin_orbit_eV_per_atom": -2.64, "band_gap_with_spin_orbit_eV": 3.8, "dimensions_of_bonding": 3, "is_polar": false, "nearest_neighbours_Å": {"Co–F": 2.05, "Pb–F": 2.41, "Rb–F": 2.89}, "neighbours": {"Rb": "12 F at 2.89 to 3.43 Å [distorted RbF₁₂ cuboctahedron]", "Pb": "6 F (4 at 2.41 and 2 at 2.42 Å) [PbF₆ octahedron]", "Co": "6 F at 2.05 Å [CoF₆ octahedron]", "F1": "1 Co at 2.05 Å, 1 Pb at 2.42 Å (Co–F–Pb 164°) and 4 Rb (1 at 2.89, 2 at 3.14 and 1 at 3.43 Å)", "F2": "1 Co at 2.05 Å, 1 Pb at 2.41 Å (Co–F–Pb 167°) and 4 Rb at 2.93 to 3.38 Å"}, "shortest_distances_of_other_pairs_Å": {"Rb–Co": 3.8, "Rb–Pb": 3.83}, "lowest_mixture_of_other_formulas": [{"formula": "Rb2CoF4", "space_group": "I4/mmm", "share_of_atoms": 0.7, "formation_energy_eV_per_atom": -2.758, "structure_is_from": "the Materials Project"}, {"formula": "PbF2", "space_group": "Fm-3m", "share_of_atoms": 0.3, "formation_energy_eV_per_atom": -2.571, "structure_is_from": "the Materials Project"}], "energy_above_that_mixture_meV_per_atom": 25}, "structure": {"cell": {"a": 10.807, "b": 6.233, "c": 6.31, "beta": 125.06}, "sites": [["Rb", "4i", 0.2466, 0, 0.7421], ["Pb", "2a", 0, 0, 0], ["Co", "2d", 0, 0.5, 0.5], ["F", "4i", 0.2713, 0, 0.2237], ["F", "8j", 0.0274, 0.2677, 0.3007]], "relaxed_in": "r²SCAN+U (U = 2.3 eV on Co)", "before_relaxation": {"source": "a calculated one from the Alexandria database", "space_group": "I4/mmm", "cell": {"a": 6.326, "c": 9.11}, "sites": [["Rb", "4d", 0, 0.5, 0.25], ["Pb", "2a", 0, 0, 0], ["Co", "2b", 0, 0, 0.5], ["F", "4e", 0, 0, 0.2659], ["F", "8h", 0.2724, 0.2724, 0]]}}, "notes_on_the_results": {"notes": ["The crystal's relaxation began in space group I4/mmm with 10 atoms in the primitive cell, and didn't keep that symmetry.", "Through its 6 F, Pb shares corners with 6 Co. Through its 6 F, Co shares corners with 6 Pb. That count leaves out Rb.", "Occupations of the d shells' natural orbitals, out of 1 for each spin, with U = 2.3 eV on Co: Co, majority 1.00 × 3, 0.99 × 2 and minority 1.00 × 2, 0.09 × 2, 0.03.", "The electrons with a U may settle in several states, and this is the lowest that a search found in this cell. The orbitals with a U have less symmetry than the starting structure, and the atoms were free to follow."]}, "run_times": {"relaxation_and_ground_state": ["The learned potential PET-OMat, first guess at the structure, which DFT may not use (10 atoms): 6 s on 4 vCPUs (AMD EPYC).", "r²SCAN+U single point (10 atoms, 75 k-points, spin-polarised): 20 s on 4 vCPUs (Intel Xeon).", "r²SCAN+U search for the lowest filling of the orbitals, 3 runs (spin-polarised, light settings): from 23 s (20 atoms, 9 k-points) to 1.8 min (10 atoms, 16 k-points) on 4 vCPUs (Intel Xeon), summing to 3.2 min.", "r²SCAN+U single point, 14 runs: from 11 s (10 atoms, 60 k-points, spin-polarised, light settings) to 42 s (20 atoms, 30 k-points, spin-polarised, light settings) on 4 vCPUs (Intel Xeon), summing to 4.7 min.", "r²SCAN+U single point, 4 runs (spin-polarised): from 9 s (20 atoms, 32 k-points, light settings) to 14 s (20 atoms, 108 k-points) on 16 vCPUs (Intel Xeon), summing to 42 s.", "r²SCAN+U relaxation (10 atoms, 75 k-points, spin-polarised, 8 steps): 58 s on 4 vCPUs (Intel Xeon).", "r²SCAN+U relaxation (10 atoms, 60 k-points, spin-polarised, 5 steps): 10 s on 16 vCPUs (Intel Xeon).", "r²SCAN+U single point with band energies, 3 runs (20 atoms, spin-polarised): from 10 s (24 k-points, bands at 12 k-points) to 26 s (108 k-points, bands at 62 k-points) on 16 vCPUs (Intel Xeon), summing to 58 s.", "r²SCAN+U+SOC single point with band energies, 2 runs (20 atoms, 24 k-points): 40 s (with a search for the band edges over many further k-points) and 41 s (bands at 12 k-points) on 16 vCPUs (Intel Xeon).", "Together these used 88 vCPU-minutes."]}}